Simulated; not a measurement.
{"fragment": "CH3CCHC(CH2)O", "formula": "C5H6O", "face": "θ-CuAl₂(001)", "about": "Part of a network of reactions for the thermal atomic layer deposition of CuAl2 on itself. The slab was cut from the crystal at rev-vdW-DF2's lattice (a = 6.044, c = 4.870 Å), and is 7.1 Å thick, with its lowest 55% of atoms held and Al outermost. In rev-vdW-DF2 it had the lowest surface energy of 29 endings of 9 low-index faces that aren't polar, each in its smallest cell, at chemical potentials midway between those of the film's equilibria with its two neighbouring solids. In rev-vdW-DF2's tests of this slab with Cl, CO and an adatom, a finer k-mesh than the energies' moved an energy of adsorption by up to 0.07 eV (5.8%), a wider cell (where the site was the same) by 0.02 eV (1.8%), and more held layers by 0.10 eV (8.0%), where the percentages are of those energies' mean size. The film is taken to be this form of the crystal, though it may grow in another, or be amorphous.", "method": "Plane-wave PAW DFT. rev-vdW-DF2 made the structures and vibrations, from starts that learned potentials proposed, and r²SCAN+rVV10, optB88-vdW and RPBE are single points on those structures. optB88-vdW is close kin to rev-vdW-DF2, so their agreement shows little, and RPBE has no dispersion, so it binds large fragments too weakly. A star marks what is adsorbed. Each fragment is alone in its cell on a clean face, where a film that grows is crowded and rough. Energies are electronic, with no zero-point energy unless they say so. The slab is Al64Cu24, with its lowest 48 atoms held, in a cell of 1.46 nm² by 25 Å, with a dipole correction. Its k-mesh is 3×3 for structures and 3×3 for energies, which are extrapolated from a Gaussian smearing of 0.2 eV. Each energy had a search for lower electronic states. rev-vdW-DF2's also tested for a magnet, and the other methods have spin only where it found one. Free molecules and solids were relaxed in rev-vdW-DF2 too, in cells and meshes of their own, and each method has one cutoff for them and the slab. Atoms count as bonded within 1.22 times the sum of their covalent radii plus 0.1 Å, and hollows of different stacking aren't told apart. Wavenumbers are with the slab held still, so by the reduced mass the stretch of a bond to one of its atoms is too low, by up to about half where that atom is much the lighter.", "search": "The learned potential PET-MAD relaxed 112 starts, which were made by docking it at random sites. It then tried 96 changes to the lowest. Another learned potential relaxed 144 more starts. DFT relaxed 4 of the proposed structures.", "known_errors": ["Against 9 binding energies of H, O and small molecules on Ru, Rh and Ir, derived from measurements, the mean absolute error was 0.33 eV (29% of the mean size) in rev-vdW-DF2, 0.49 (43%) in r²SCAN+rVV10, 0.33 (29%) in optB88-vdW and 0.29 (25%) in RPBE. In rev-vdW-DF2, all of them were too strong. RPBE's error is mostly that of NH₃ and two alkanes, which it binds too weakly or not at all. In rev-vdW-DF2, 7 differences between them of over 0.2 eV (0.61 on average) were 25% off, and 100% had the right sign. So rev-vdW-DF2 missed our pass mark (0.2 eV and 25%, with differences under 50% off and 85% right in sign). Trends between faces are barely tested. No measured case had a halogen, a precursor or a large ligand, or was on Mo or a compound.", "A random 75 early fragments were searched again, about three times as hard and from another seed. In rev-vdW-DF2 that found a state over 0.1 eV lower (3% of a mean formation energy) in 6 of them, by at most 0.8 eV. The larger ones among them had had about 50 to 65 starts on PET-MAD, where later ones have 112."], "first_starts_that_became_something_else_on_PET-MAD": {"cyclo[C(CH2)(O)C(CH3)CH]*": 1, "CH3CCHCCH2* + O*": 1}, "formation_energy_eV": {"reaction": "5 CH4(g) + H2O(g) → CH3CCHC(CH2)O* + 8 H2(g)", "rev-vdW-DF2": 3.58, "r²SCAN+rVV10": 4.22, "optB88-vdW": 3.36, "RPBE": 5.37, "range": "2.01 eV, 49% of their mean size (0.86 eV without RPBE)", "signs": "agree"}, "in_rev-vdW-DF2": {"bonded": "C to 1 Al (×2); O to 2 Al; C to 2 Al", "bonds_to_the_slab_Å": {"C1–Al(s)": [2.17], "O5–Al(s)": [2.04, 2.06], "C6–Al(s)": [2.16], "C8–Al(s)": [2.01, 2.02]}, "own_bonds_Å": {"C1–C4": 1.44, "C4–O5": 1.35, "C4–C6": 1.44, "C6–C8": 1.52, "C8–C9": 1.54}, "bader_charge_e": -2.99, "bader_charges_e": {"C1": -0.49, "C4": 0.53, "O5": -1.4, "C6": -0.45, "C8": -1.23, "C9": 0.03}, "work_function_eV": {"clean": 4.06, "with_it": 3.92}, "largest_move_of_a_slab_atom_Å": 0.53, "wavenumbers_cm-1": "131 149 165 211 224 261 269 320 335 422 495 562 636 671 702 745 873 897 918 990 1010 1028 1072 1165 1262 1338 1351 1411 1427 1440 2871 2926 2930 2934 2992 3064", "poses_and_their_eV_above_it_on_the_structures_mesh": [["C to 1 Al (×2); O to 2 Al; C to 2 Al", 0.0], ["C to 1 Al (×2); O to 2 Al; C to 3 Al", 0.31], ["C to 1 Al (×2); O to 1 Al; C to 2 Al", 0.4], ["O to 2 Al; C to 1 Al", 0.54]], "structure_Å": "C1 0.00 0.00 2.37; H2 -0.97 0.08 2.87; H3 0.66 -0.73 2.84; C4 0.63 1.26 2.09; O5 1.91 1.22 1.66; C6 -0.06 2.51 1.92; H7 -0.90 2.66 2.62; C8 0.75 3.74 1.51; C9 1.33 4.49 2.72; H10 1.92 5.37 2.42; H11 0.52 4.86 3.38; H12 1.98 3.85 3.33; Al(s) -0.25 -0.83 0.38; Al(s) 2.10 2.79 0.34; Al(s) 2.71 0.00 0.23; Al(s) -1.14 2.01 0.12; Al(s) -0.05 4.90 0.08"}, "run_times": ["a search for a fragment's poses with the learned potential PET-MAD (100 atoms): 940 s on 16 vCPUs (AMD EPYC).", "relaxations with a learned potential, and not DFT (100 atoms): 18 s on one shared H100.", "rev-vdW-DF2 relaxation of a slab, 5 runs (88 to 100 atoms): 45 to 231 s each on 16 vCPUs (AMD EPYC).", "rev-vdW-DF2 single point on a slab, with a search for lower electronic states, 3 runs (88 to 100 atoms): 29 to 421 s each on 16 vCPUs (AMD EPYC).", "r²SCAN+rVV10 single point on a slab, with a search for lower electronic states, 2 runs (88 to 100 atoms): 112 to 171 s each on 16 vCPUs (AMD EPYC).", "optB88-vdW single point on a slab, with a search for lower electronic states, 2 runs (88 to 100 atoms): 32 to 74 s each on 16 vCPUs (AMD EPYC).", "RPBE single point on a slab, with a search for lower electronic states, 2 runs (88 to 100 atoms): 34 to 38 s each on 16 vCPUs (AMD EPYC).", "rev-vdW-DF2 force constants of an adsorbate by finite differences in the DFT code, 2 runs (100 atoms): 1,182 to 1,255 s each on 16 vCPUs (AMD EPYC)."]}